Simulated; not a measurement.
{"formula": "Ni4CoFeS8", "space_group": "F-43m", "property": "magnetic ground state among collinear orders", "method": {"name": "r²SCAN", "program": "dft", "known_error": "On metals of V to Ni other than oxides and halides in our tests, it told rightly whether a magnet has a net moment or is an antiferromagnet in 82 of 96, made strong magnets' net moments 14% too large on average, and gave moments to 13 of 22 that have no magnetic order. Its competing phases and elements may have used any of our builds. Put on one zero, their energies agreed within 0.13 meV per atom in nine of ten, but about one magnetic run in fifty ended in another state."}, "notes": ["The moments are spins alone, and a site's is that within a sphere whose radius is about 0.4 of its atom's shortest bond.", "Moments that are too large can reverse the polarisation's sign, as they do in iron.", "In our tests r²SCAN made most magnetic metals' net moments too large, a few by over half. A weak moment can be several times too large, and even a large one may not be real.", "Without a U, r²SCAN can turn an insulating sulfide or selenide with moments into a metal, as r²SCAN did GaV₄S₈ in our tests, though most such metals had no gap in HSE06 either."], "caution": "Some of these results are doubtful; see the notes after them.", "structure": {"cell": {"a": 9.57}, "sites": [["Ni", "16e", 0.6252, 0.6252, 0.6252], ["Co", "4a", 0, 0, 0], ["Fe", "4c", 0.25, 0.25, 0.25], ["S", "16e", 0.3838, 0.3838, 0.3838], ["S", "16e", 0.8669, 0.8669, 0.8669]], "relaxed_in": "r²SCAN", "starting_structure": "a calculated one from the Alexandria database"}, "values": {"magnetic_order": "ferrimagnetic", "kind_of_order_is_decided_in_this_method": true, "net_moment_μB_per_formula_unit": 2.38, "magnetisation_T": 0.13, "site_moments_μB": {"Ni": -0.79, "Co": 1.99, "Fe": 3.06}, "spin_polarisation_at_fermi_level_percent": -64, "list_of_orders": [{"order": "parallel spins on Co and Fe with Ni opposed", "energy_meV_per_magnetic_atom": 0}, {"order": "Co opposed to Fe (spins opposed in all of the Co–Fe pairs at 4.14 Å)", "energy_meV_per_magnetic_atom": 75}, {"order": "spins opposed in 1/4 of the Co–Fe pairs at 4.14 Å", "energy_meV_per_magnetic_atom": 77}, {"order": "spins opposed in half of the Co–Fe pairs at 4.14 Å", "energy_meV_per_magnetic_atom": 86}, {"order": "Co opposed to Fe (spins opposed in all of the Co–Fe pairs at 4.14 Å) (2.1 μB on Fe)", "energy_meV_per_magnetic_atom": 130}]}, "ground_state": {"method": "r²SCAN", "program": "dft", "energy_above_hull_meV_per_atom": 25}, "notes_on_the_results": {"notes": ["By their coarse meshes of k-points, the list's energies can be several meV off.", "The polarisation is averaged over about 0.1 eV, and is negative since it favours the minority spin.", "Spins are parallel out to 3.38 Å, and opposed in all of the Co–Ni pairs at 3.97 Å and in all of the Fe–Ni pairs at 3.97 Å.", "This is the lowest state found from 19 collinear starts. The list's distances and energies, per Ni or Co or Fe atom, are from rougher runs with fewer k-points, on the structure relaxed from parallel spins. With the two compared states relaxed and with the full k-points, the best other state whose large spins aren't parallel lies 71 meV per Ni or Co or Fe atom higher. The list leaves out further states, from +107 up.", "It isn't a half-metal: the majority spin has a gap of 0.42 eV, but the Fermi level lies 0.29 eV below it."]}}